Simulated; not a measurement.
{"formula": "Pd5Ag2Au5", "space_group": "C2/m", "property": "orbital make-up of the electronic states", "method": {"name": "r²SCAN, with Löwdin's projections of the states", "program": "our DFT code", "known_error": "In our tests on 61 crystals, our DFT code and VASP agreed within 0.05 eV on a centre and 1 point on a share nine times in ten, but another choice of orbitals often changes a share by 10 to 60% of itself, and typically moves a centre by 0.1 eV, or by 0.3 for an early metal's d and 0.7 for a metal's p."}, "notes": ["Our DFT code projects the states on free atoms' orbitals, made orthogonal by Löwdin's method, and our own script averages over energy, so counts and shares are approximate.", "A shell's centre is the mean energy of the middle 80% of its filled states, over all its element's atoms, and its marks are the means around their 10% and 90% points. Its count includes its share of the bonds, so a formally empty shell has one too.", "Energies are from the Fermi level, and states are counted down to −12 eV. A shell may have gaps between its marks, so its centre is a mean and needn't be a level. Weight in a distant band can pull a mark far out, and the centre too.", "Densities of states are of both spins, and are converged to about 5%, except beside narrow peaks and in dips. Those at the Fermi level are averaged over about 0.1 eV, so beside a steep edge they take in its tail.", "The rest of the states lies in shells that aren't named, such as most elements' outer s, or in no orbital, as between the atoms. Most metals' empty p shells aren't projected on, so their neighbours' counts and shares take in part of that weight.", "These states are calculated without spin–orbit coupling, which would split Au 5d."], "structure": {"cell": {"a": 12.147, "b": 3.98, "c": 9.104, "beta": 117.09}, "sites": [["Pd", "2a", 0, 0, 0], ["Pd", "4i", 0.0848, 0, 0.7491], ["Pd", "4i", 0.1665, 0, 0.4994], ["Ag", "4i", 0.4176, 0, 0.7475], ["Au", "2d", 0, 0.5, 0.5], ["Au", "4i", 0.2495, 0, 0.2542], ["Au", "4i", 0.3354, 0, 0.0012]], "relaxed_in": "r²SCAN", "starting_structure": "a calculated one from the Alexandria database"}, "values": {"filled_shells": {"Pd 4d": {"electrons_per_atom": 9.5, "centre_eV": -1.99, "lower_mark_eV": -4.6, "upper_mark_eV": -0.6}, "Ag 4d": {"electrons_per_atom": 9.8, "centre_eV": -4.23, "lower_mark_eV": -5.6, "upper_mark_eV": -2.1}, "Au 5d": {"electrons_per_atom": 9.7, "centre_eV": -4.01, "lower_mark_eV": -5.7, "upper_mark_eV": -1.6}}, "states_at_the_fermi_level_per_eV_per_atom": 0.39, "mean_states_per_eV_per_atom_in_ranges_from_the_fermi_level": {"−1.5 to 0 eV": 1.47, "−0.3 to 0 eV": 0.52, "0 to 0.3 eV": 0.3, "0 to 1.5 eV": 0.27}, "shares_at_the_fermi_level_percent": {"Pd 4d": 52, "Au 5d": 12, "Ag 4d": 3, "the rest": 33}, "states_at_the_fermi_level_per_eV_per_atom_of_its_element": {"Pd 4d": 0.49, "Ag 4d": 0.064, "Au 5d": 0.12}}, "ground_state": {"method": "r²SCAN", "program": "our DFT code", "energy_above_hull_meV_per_atom": 10, "magnetic_order": "none"}, "notes_on_the_results": {"notes": ["Within 1.5 eV of the Fermi level the density of states, per eV and atom and averaged over about 0.1 eV, is highest (2.09) at −0.85 eV. Within 1.5 eV of the Fermi level it is lowest (0.25) at +0.75 eV."]}, "run_times": {"this_property": ["Our DFT code, r²SCAN single point with density of states (12 atoms, 10×10×10 k-mesh, 18×18×18 k-mesh for the density of states): 4.6 min on 16 vCPUs (AMD EPYC)."]}}